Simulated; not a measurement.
{"formula": "BaPt5", "space_group": "P6/mmm", "property": "surface energy and work function", "of": {"face": "(0 0 0 1)", "terminations": ["BaPt2, with 3 Pt at 2.16 Å beneath it as cut", "3 Pt, with BaPt2 at 2.16 Å beneath it as cut"]}, "method": {"name": "r²SCAN on a slab", "program": "dft", "known_error": "In our r²SCAN tests, work functions were 0.2 eV too low on average and up to 0.7 (37 faces of 16 crystals), and five elements' mean surface energies within 21% of measurement; compounds' are untested."}, "notes": ["The surface stress is rough: in our test on one face of a metal, it went from 0.8 to 1.9 N/m with the mesh and the thickness.", "The cut breaks 22.3 Ba–Pt (3.53 Å) and 22.3 Pt–Pt (2.69 Å) bonds per nm², for the two new faces together.", "The slab's two sides differ, so its energy and stress are their means, and any pair of numbers is in the order of the terminations.", "The slab is bare and stoichiometric. A learned potential (PET-OMat) chose its cut and starting positions, from which r²SCAN relaxed it, with its middle held. A reconstruction may have been missed, and no other thickness was tried.", "The values leave out spin–orbit coupling."], "structure": {"cell": {"a": 5.572, "c": 4.323}, "sites": [["Ba", "1a", 0, 0, 0], ["Pt", "2c", "1/3", "2/3", 0], ["Pt", "3g", 0.5, 0, 0.5]], "relaxed_in": "r²SCAN", "starting_structure": "a calculated one from the Materials Project", "slab": {"atoms": 24, "thickness_A": 17.3, "surface_cell": {"a": 5.57, "b": 5.57, "gamma": 120.0}}}, "values": {"mean_surface_energy_J_per_m2": 1.83, "work_function_eV": [3.6, 5.56], "mean_tensile_surface_stress_averaged_over_directions_N_per_m": 1.8, "outer_atoms_move_out_from_slab_middle_A": [{"Ba": 0.13, "Pt": -0.05}, {"Pt": -0.09}]}, "ground_state": {"method": "r²SCAN", "program": "dft", "energy_above_hull_meV_per_atom": 0, "magnetic_order": "none"}, "notes_on_the_results": {"notes": ["Another cut of this face gives 1.8 J/m²."]}, "run_times": {"this_property": ["The learned potential PET-OMat, first guess at the structure, which DFT may not use (6 atoms): 7 s on 4 vCPUs (Intel Xeon).", "The learned potential PET-OMat, screening and relaxations of candidate slabs, 3 runs (at most 112 atoms): from 31 s (1 face) to 3.7 min (12 faces) on 16 vCPUs, summing to 5.2 min.", "r²SCAN relaxation in a fixed cell (18 atoms, 63 k-points, cell with vacuum, 6 steps): 3.9 min on 4 vCPUs (AMD EPYC 7R43).", "r²SCAN relaxation in a fixed cell (36 atoms, 36 k-points, cell with vacuum, 5 steps): 5 s on one H100 GPU.", "r²SCAN relaxation in a fixed cell, 5 runs (cell with vacuum): from 22 s (24 atoms, 49 k-points, 4 steps) to 5.0 min (60 atoms, 24 k-points, 6 steps) on 16 vCPUs (AMD EPYC), summing to 13 min.", "r²SCAN single point, 5 runs: from 10 s (6 atoms, 1,500 k-points) to 95 s (12 atoms, 896 k-points) on 4 vCPUs, summing to 4.2 min.", "r²SCAN single point, 8 runs: from 21 s (24 atoms, 100 k-points, cell with vacuum) to 4.8 min (60 atoms, 48 k-points, cell with vacuum) on 16 vCPUs (AMD EPYC), summing to 15 min.", "Together these used 9.5 vCPU-hours and 5 s of an H100.", "These runs were for 7 cuts of its faces together."]}}